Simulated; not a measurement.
{"material": "amorphous Si₆₆Mg₃₄ oxynitride with 52% N", "family": "silicate glasses and oxynitrides", "design": {"base": "Si", "second": "Mg", "second_percent": 34, "third": null, "third_percent": 0, "fourth": null, "fourth_percent": 0, "nitrogen": 52}, "nominal_atomic_percent": {"Mg": 14.67, "N": 29.56, "O": 27.29, "Si": 28.48}, "method": "One cell of this glass, which learned potentials quenched from the melt and DFT then relaxed. One cell's values scatter about the glass's. Springs kept the hot anions from pairing. So fast a quench leaves more disorder than a real glass has, and the composition may really crystallise or unmix. VASP then calculated the cells in r²SCAN+rVV10 at one k-point, without spin. A cell counts as relaxed if no force is over 0.15 eV/Å. A learned potential proposes how the ions follow a strain or a field, and directions in which it slides are pinned. That can leave one cell's modulus a fifth too high. The moduli are Voigt's averages, an upper bound. Neighbours are counted within 1.32 times the cation's usual distance to its three nearest anions, and their means are over the cations. The mean bond length averages each kind of bond's median. The formation energy is from the elements' crystals and molecules, whose runs had their own cutoff and k-meshes, with no correction. The electrons' responses are plain r²SCAN's. The spectrum is of independent electrons on a finer mesh, with the empty bands raised by HSE06's shift. Tauc's line is fitted where α is 30,000 to 200,000 per cm, and no gap is given where it ends well below the cells' lowest transitions. The index is at 633 nm, from ε∞ in a finite field, with that spectrum's dispersion.", "check_against_measurements": {"summary": "Against measurements on dense films and bulk glasses of oxides and oxynitrides, this method's mean error, and its root-mean-square error in a change, were: density 1% low and 5% (45 cases); Young's modulus 18% low and 21% (29 cases); index 1% high and 3% (34 cases); dielectric constant κ 3% low and 37% (76 cases); Tauc gap 13% low and 23% (31 cases, and 1 with no value). Over amorphous materials of all sorts, they were 1% high and 2% for 50 bond lengths, and 1% high and 13% for 53 coordination numbers. No formation energy or thermal conductivity was compared.", "properties": {"density": {"bar": "met", "least_change_taken_as_resolved": "12%"}, "Young's modulus": {"bar": "missed, with an error in a change of 21% (23% among films), against a bar of 11% and 64% for predicting no change", "least_change_taken_as_resolved": "26%"}, "refractive index": {"bar": "missed, with an error in a change of 4.1% among films, against a bar of 3.5% and 19% for predicting no change", "least_change_taken_as_resolved": "7%"}, "dielectric constant κ": {"bar": "missed, with an error in a change of 37% (45% among films), against a bar of 15% and 90% for predicting no change", "least_change_taken_as_resolved": "57%"}, "Tauc gap": {"bar": "missed, with an error in a change of 23%, against a bar of 9% and 39% for predicting no change", "least_change_taken_as_resolved": "26%"}, "mean bond length": {"bar": "missed, with an error in a change of 2.7% among films, against a bar of 2% and 22% for predicting no change", "least_change_taken_as_resolved": "4%"}, "mean coordination number": {"bar": "missed, with an error in a change of 13% (15% among films), against a bar of 10% and 69% for predicting no change", "least_change_taken_as_resolved": "17%"}}}, "atoms_in_the_cell": {"Mg": 14, "N": 30, "O": 27, "Si": 29}, "density_g_per_cm3": 2.876, "youngs_modulus_gpa": 151.766, "mean_coordination": 4.209, "mean_bond_length_angstrom": 1.838, "formation_energy_ev_per_atom": -1.934, "static_dielectric_constant": 10.236, "refractive_index": 1.813, "tauc_gap_ev": 5.257, "bulk_modulus_gpa": 104.978, "shear_modulus_gpa": 60.27, "electronic_dielectric_constant": 3.213, "hse06_gap_between_levels_at_gamma_ev": 4.378, "failures": [], "structure_from_the_learned_potential": {"cubic_cell_side_angstrom": 10.532, "positions_angstrom": {"Mg": [[9.805, 3.904, 8.049], [9.035, 8.151, 7.532], [5.286, 5.778, 8.892], [2.397, 10.397, 7.303], [8.274, 10.228, 5.172], [7.757, 8.102, 9.989], [9.634, 6.993, 4.53], [1.077, 10.016, 4.159], [4.757, 5.541, 1.299], [4.052, 2.393, 5.555], [6.297, 7.638, 4.196], [5.059, 2.604, 2.378], [0.99, 3.727, 2.788], [8.956, 2.335, 2.627]], "N": [[0.881, 5.492, 4.19], [6.022, 2.573, 6.115], [3.485, 6.391, 10.509], [6.646, 3.369, 3.498], [3.154, 6.944, 5.059], [7.99, 4.348, 7.148], [8.246, 0.212, 1.924], [7.269, 10.106, 9.925], [3.763, 5.324, 7.451], [10.328, 0.228, 5.462], [8.485, 10.078, 7.306], [6.986, 7.135, 7.602], [4.51, 9.067, 3.5], [8.076, 8.542, 4.109], [3.89, 9.18, 0.533], [2.602, 7.201, 2.398], [6.117, 6.073, 2.741], [2.924, 1.611, 0.982], [9.846, 8.048, 9.397], [4.883, 1.485, 9.582], [0.495, 10.49, 0.219], [2.506, 4.394, 1.613], [0.273, 1.089, 2.464], [5.452, 0.526, 1.617], [4.847, 3.637, 0.671], [2.696, 3.348, 9.265], [1.82, 8.21, 9.471], [0.629, 2.908, 4.611], [9.999, 2.079, 7.182], [0.588, 6.15, 0.659]], "O": [[1.256, 4.23, 6.921], [7.432, 8.145, 1.478], [0.769, 8.094, 4.289], [9.358, 6.634, 6.458], [7.624, 5.834, 4.887], [3.036, 4.164, 5.114], [5.217, 8.236, 5.891], [2.248, 9.973, 2.431], [9.943, 3.739, 1.716], [8.541, 1.979, 4.691], [6.504, 0.575, 4.249], [9.898, 8.927, 2.082], [0.57, 10.106, 8.021], [5.941, 9.905, 7.618], [2.819, 9.658, 5.596], [4.196, 1.446, 3.798], [8.626, 5.868, 1.563], [6.437, 6.366, 0.041], [5.299, 5.301, 5.136], [7.134, 2.18, 0.409], [4.566, 7.936, 8.595], [7.329, 1.771, 8.256], [2.876, 0.327, 9.231], [9.38, 4.659, 9.771], [3.207, 1.676, 7.113], [1.202, 5.748, 8.678], [6.007, 3.797, 8.793]], "Si": [[1.798, 6.893, 3.974], [0.542, 9.336, 9.501], [6.872, 3.146, 7.461], [1.588, 0.684, 1.456], [5.139, 0.199, 3.318], [2.339, 4.705, 8.129], [6.46, 4.977, 4.013], [9.932, 10.484, 1.537], [3.804, 8.522, 5.08], [1.334, 4.251, 5.278], [3.459, 7.964, 9.876], [10.139, 1.95, 5.479], [7.162, 6.492, 1.484], [7.009, 0.536, 0.749], [2.225, 6.017, 1.132], [3.347, 8.75, 2.135], [5.745, 8.301, 7.47], [3.138, 3.324, 0.457], [6.875, 2.215, 4.74], [7.896, 5.906, 6.609], [9.775, 5.009, 0.723], [3.828, 5.499, 5.781], [5.841, 2.804, 10.109], [7.238, 0.14, 8.329], [3.406, 1.828, 8.703], [8.334, 9.014, 2.561], [9.948, 0.401, 7.149], [4.091, 0.416, 0.218], [0.636, 6.913, 9.651]]}}, "structure_relaxed_by_dft": {"cubic_cell_side_angstrom": 10.504, "positions_angstrom": {"Mg": [[9.792, 3.906, 8.034], [9.03, 8.131, 7.515], [5.29, 5.763, 8.855], [2.391, 10.358, 7.281], [8.255, 10.204, 5.159], [7.737, 8.08, 9.965], [9.612, 6.957, 4.513], [1.086, 9.997, 4.155], [4.765, 5.527, 1.273], [4.023, 2.387, 5.536], [6.28, 7.615, 4.193], [5.031, 2.606, 2.376], [0.973, 3.711, 2.774], [8.927, 2.317, 2.622]], "N": [[0.868, 5.48, 4.171], [5.993, 2.56, 6.107], [3.474, 6.362, 10.478], [6.628, 3.359, 3.487], [3.146, 6.932, 5.046], [7.982, 4.329, 7.114], [8.219, 0.214, 1.936], [7.263, 10.081, 9.905], [3.753, 5.307, 7.432], [10.298, 0.223, 5.454], [8.459, 10.048, 7.292], [6.969, 7.11, 7.578], [4.5, 9.041, 3.486], [8.06, 8.512, 4.112], [3.886, 9.145, 0.529], [2.588, 7.184, 2.394], [6.093, 6.062, 2.74], [2.919, 1.603, 0.98], [9.818, 8.024, 9.386], [4.87, 1.481, 9.551], [0.489, 10.471, 0.214], [2.503, 4.372, 1.623], [0.27, 1.087, 2.462], [5.436, 0.532, 1.612], [4.838, 3.625, 0.664], [2.684, 3.33, 9.237], [1.812, 8.176, 9.435], [0.63, 2.894, 4.593], [9.98, 2.077, 7.174], [0.59, 6.117, 0.658]], "O": [[1.255, 4.202, 6.894], [7.384, 8.139, 1.48], [0.759, 8.085, 4.283], [9.357, 6.616, 6.446], [7.626, 5.822, 4.866], [3.034, 4.161, 5.082], [5.212, 8.224, 5.872], [2.247, 9.944, 2.424], [9.899, 3.724, 1.705], [8.52, 1.977, 4.68], [6.488, 0.575, 4.236], [9.86, 8.889, 2.056], [0.57, 10.065, 7.996], [5.918, 9.887, 7.603], [2.813, 9.647, 5.565], [4.175, 1.444, 3.793], [8.608, 5.88, 1.581], [6.42, 6.348, 0.038], [5.302, 5.306, 5.141], [7.127, 2.179, 0.405], [4.551, 7.912, 8.566], [7.317, 1.77, 8.241], [2.871, 0.309, 9.2], [9.322, 4.685, 9.742], [3.18, 1.664, 7.084], [1.177, 5.711, 8.648], [5.99, 3.797, 8.762]], "Si": [[1.784, 6.881, 3.963], [0.542, 9.307, 9.48], [6.859, 3.137, 7.436], [1.583, 0.685, 1.454], [5.122, 0.2, 3.308], [2.333, 4.681, 8.106], [6.448, 4.965, 4.007], [9.9, 10.456, 1.531], [3.799, 8.505, 5.059], [1.331, 4.239, 5.252], [3.448, 7.932, 9.846], [10.112, 1.947, 5.47], [7.138, 6.484, 1.489], [6.99, 0.537, 0.754], [2.224, 5.992, 1.139], [3.341, 8.718, 2.125], [5.734, 8.28, 7.451], [3.13, 3.311, 0.457], [6.853, 2.212, 4.734], [7.89, 5.89, 6.589], [9.737, 5.009, 0.729], [3.821, 5.495, 5.767], [5.831, 2.799, 10.076], [7.22, 0.143, 8.313], [3.395, 1.817, 8.671], [8.302, 8.99, 2.564], [9.922, 0.401, 7.135], [4.081, 0.407, 0.209], [0.625, 6.882, 9.625]]}}, "run_times": ["melt and quench on the learned potential PET-MAD-S 1.6 (with VASP's single points, to correct its pressure), 6 runs (100 to 102 atoms): 5,086 to 6,679 s each on 4 vCPUs (AMD EPYC).", "r²SCAN+rVV10 relaxation in VASP, 6 runs (100 to 102 atoms): 227 to 506 s each on 16 vCPUs (AMD EPYC, Intel Xeon).", "r²SCAN response to a field in VASP, 4 runs (100 to 102 atoms): 449 to 1,122 s each on 16 vCPUs (AMD EPYC, Intel Xeon).", "r²SCAN+rVV10 force constants in VASP, 4 runs (100 to 102 atoms): 356 to 577 s each on 16 vCPUs (AMD EPYC).", "r²SCAN+rVV10 elastic constants in VASP, 6 runs (100 to 102 atoms): 601 to 1,084 s each on 16 vCPUs (AMD EPYC, Intel Xeon).", "HSE06 levels in VASP, 4 runs (100 to 102 atoms): 115 to 190 s each on 16 vCPUs (AMD EPYC).", "r²SCAN optical spectrum in VASP, 4 runs (100 to 102 atoms): 376 to 734 s each on 16 vCPUs (AMD EPYC)."]}